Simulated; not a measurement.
{"series": "Capture at the levels of v_Ge–O_i in SiGe, ordered as zinc blende (the real alloy is random)", "what_changes": "the charge", "about": "These values are gathered from the members' own records, and the series may have further members that aren't given here. A pair of members is compared in the methods that have both. The methods disagree on it if two put it in opposite orders, each by more than any stated margin, and it's otherwise too close to tell if one is within that margin. Signs are counted likewise. A percentage is null where the mean size is within the margin. Agreement between methods doesn't show that they're right.", "quantities": [{"quantity": "the level above the valence band, in eV", "methods_and_checks": ["DFT, in supercells of 120 to 224 sites, with the screened hybrid HSE06, r²SCAN with 1/ε∞ of exact exchange (DD-r²SCAN), the middle-range hybrid HISS and plain r²SCAN. Each has its own band edges and its own curves, along the line between the two charges' minima. A small v is a vacancy. HSE06's levels passed their lab check, missing 55 measured ones, mostly in Si, Ge and GaN, by 0.13 eV on average (10% of the gap), while HISS's and r²SCAN's failed it. HSE06's differences within a host missed by 0.14 eV, nearly their own mean size, its only three in oxides were about 0.4 eV too shallow, and no gate oxide or silicon nitride was checked."], "members": [{"member": "(0/-1)", "note": "Its own record has further notes.", "DD-r²SCAN": 0.58, "HISS": 0.76, "r²SCAN": 0.43}, {"member": "(-1/-2)", "note": "Its own record has further notes."}]}, {"quantity": "the mean of the two charges' relaxation energies, in eV", "methods_and_checks": ["DFT, in supercells of 120 to 224 sites, with the screened hybrid HSE06, r²SCAN with 1/ε∞ of exact exchange (DD-r²SCAN), the middle-range hybrid HISS and plain r²SCAN. Each has its own band edges and its own curves, along the line between the two charges' minima. A small v is a vacancy. These missed their lab check: 20 in HSE06, mostly in GaN, were too large by 0.17 eV on average (53% of their mean), as an offset and not a factor, though changes within a host were good to 28%."], "members": [{"member": "(0/-1)", "note": "Its own record has further notes.", "DD-r²SCAN": 0.14, "HISS": 0.18, "r²SCAN": 0.12}, {"member": "(-1/-2)", "note": "Its own record has further notes."}]}, {"quantity": "the classical barrier to capturing an electron, in eV, where the level is in the gap and the curves give one under 2.5", "methods_and_checks": ["DFT, in supercells of 120 to 224 sites, with the screened hybrid HSE06, r²SCAN with 1/ε∞ of exact exchange (DD-r²SCAN), the middle-range hybrid HISS and plain r²SCAN. Each has its own band edges and its own curves, along the line between the two charges' minima. A small v is a vacancy. These missed their lab check: half of 16 in HSE06 were 0.12 to 2.3 eV where the measured activation energy is under 0.09, so a high one doesn't show that the real capture is slow."], "members": [{"member": "(0/-1)", "note": "Its own record has further notes. DD-r²SCAN's and HISS's rest on an extended curve."}, {"member": "(-1/-2)", "note": "Its own record has further notes.", "r²SCAN": 0.0}]}, {"quantity": "the classical barrier to capturing a hole, in eV, where the level is in the gap and the curves give one under 2.5", "methods_and_checks": ["DFT, in supercells of 120 to 224 sites, with the screened hybrid HSE06, r²SCAN with 1/ε∞ of exact exchange (DD-r²SCAN), the middle-range hybrid HISS and plain r²SCAN. Each has its own band edges and its own curves, along the line between the two charges' minima. A small v is a vacancy. These missed their lab check: half of 16 in HSE06 were 0.12 to 2.3 eV where the measured activation energy is under 0.09, so a high one doesn't show that the real capture is slow."], "members": [{"member": "(0/-1)", "note": "Its own record has further notes. HSE06's and DD-r²SCAN's rest on an extended curve."}, {"member": "(-1/-2)", "note": "Its own record has further notes. HSE06's is 0.8 to 1.3, by where the extension begins. HISS's rests on an extended curve."}]}]}